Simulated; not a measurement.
{"formula": "Na3AlP3O9N", "space_group": "P2_13", "property": "elastic stiffness", "method": {"name": "r²SCAN, from the stresses under strains of about 1% with the atoms relaxed, at 0 K", "program": "dft", "known_error": "In our tests of r²SCAN on semiconductors and insulators without moments, the bulk modulus was typically 6% from the measured one (167 crystals), and the shear modulus 4%, mostly too high (57)."}, "notes": ["The constants are the independent ones, in Voigt's notation.", "The first three moduli are a polycrystal's, as Hill's means of Reuss's and Voigt's bounds, and they give the sound speeds and the Debye temperature. The hydrostatic bulk modulus is a single crystal's, in the limit of zero pressure. The minimum conductivity is Cahill's estimate of what vibrations alone would carry in the same solid fully disordered, at high temperature, and isn't the crystal's.", "An elastically stable crystal can still have unstable vibrations.", "The remaining notes are on the crystal's structure and ground state.", "The gap in r²SCAN is typically 20 to 30% too narrow, by our tests."], "values": {"bulk_modulus_GPa": 64.6, "shear_modulus_GPa": 39.3, "young_modulus_GPa": 98.0, "poisson_ratio": 0.25, "elastically_stable": true, "elastic_constants_GPa": {"C11": 98.5, "C12": 47.6, "C44": 52.7}, "density_g_per_cm3": 2.88, "hydrostatic_bulk_modulus_GPa": 64.6, "bulk_modulus_bounds_GPa": [64.6, 64.6], "shear_modulus_bounds_GPa": [36.8, 41.8], "universal_anisotropy_index": 0.68, "bulk_over_shear_modulus": 1.64, "young_moduli_along_x_y_z_GPa": [67.5, 67.5, 67.5], "linear_compressibilities_along_x_y_z_per_TPa": [5.16, 5.16, 5.16], "longitudinal_sound_speed_km_per_s": 6.37, "transverse_sound_speed_km_per_s": 3.69, "mean_sound_speed_km_per_s": 4.1, "debye_temperature_K": 537, "minimum_lattice_thermal_conductivity_W_per_m_K": 1.5}, "structure": {"cell": {"a": 9.279}, "sites": [["Na", "4a", 0.0102, 0.0102, 0.0102], ["Na", "4a", 0.3917, 0.3917, 0.3917], ["Na", "4a", 0.7992, 0.7992, 0.7992], ["Al", "4a", 0.5813, 0.5813, 0.5813], ["P", "12b", 0.0784, 0.2406, 0.3293], ["O", "12b", 0.0019, 0.1011, 0.3714], ["O", "12b", 0.0315, 0.8457, 0.2349], ["O", "12b", 0.0511, 0.8375, 0.8099], ["N", "4a", 0.1924, 0.1924, 0.1924]], "relaxed_in": "r²SCAN", "starting_structure": "a measured one from the Crystallography Open Database"}, "ground_state": {"method": "r²SCAN", "program": "dft", "energy_above_hull_meV_per_atom": 0, "magnetic_order": "none"}, "run_times": {"this_property": ["r²SCAN relaxation in a fixed cell for the elastic constants, 3 runs (68 atoms, 32 k-points): from 16 s (1 step) to 1.7 min (5 steps) on 16 vCPUs (AMD EPYC), summing to 3.4 min."]}}